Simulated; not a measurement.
{"formula": "WAlB4", "space_group": "Immm", "property": "orbital make-up of the electronic states", "method": {"name": "r²SCAN, with Löwdin's projections of the states", "program": "our DFT code", "known_error": "In our tests on 61 crystals, our DFT code and VASP agreed within 0.05 eV on a centre and 1 point on a share nine times in ten, but another choice of orbitals often changes a share by 10 to 60% of itself, and typically moves a centre by 0.1 eV, or by 0.3 for an early metal's d and 0.7 for a metal's p."}, "notes": ["Our DFT code projects the states on free atoms' orbitals, made orthogonal by Löwdin's method, and our own script averages over energy, so counts and shares are approximate.", "A shell's centre is the mean energy of the middle 80% of its filled states, over all its element's atoms, and its marks are the means around their 10% and 90% points. Its count includes its share of the bonds, so a formally empty shell has one too.", "Energies are from the Fermi level, and states are counted down to −17 eV. A shell may have gaps between its marks, so its centre is a mean and needn't be a level. Weight in a distant band can pull a mark far out, and the centre too.", "Densities of states are of both spins, and are converged to about 5%, except beside narrow peaks and in dips. Those at the Fermi level are averaged over about 0.1 eV, so beside a steep edge they take in its tail.", "The rest of the states lies in shells that aren't named, such as most elements' outer s, or in no orbital, as between the atoms. Most metals' empty p shells aren't projected on, so their neighbours' counts and shares take in part of that weight.", "These states are calculated without spin–orbit coupling, which would split W 5d."], "structure": {"cell": {"a": 2.961, "b": 5.14, "c": 6.747}, "sites": [["W", "2a", 0, 0, 0], ["Al", "2c", 0.5, 0.5, 0], ["B", "8l", 0, 0.3359, 0.2436]], "relaxed_in": "r²SCAN", "starting_structure": "a calculated one from the Open Quantum Materials Database"}, "values": {"filled_shells": {"W 5d": {"electrons_per_atom": 5.0, "centre_eV": -4.26, "lower_mark_eV": -9.7, "upper_mark_eV": -0.6}, "Al 3p": {"electrons_per_atom": 1.4, "centre_eV": -9.05, "lower_mark_eV": -14.6, "upper_mark_eV": -3.6}, "B 2p": {"electrons_per_atom": 2.7, "centre_eV": -6.53, "lower_mark_eV": -11.8, "upper_mark_eV": -2.6}}, "states_at_the_fermi_level_per_eV_per_atom": 0.31, "mean_states_per_eV_per_atom_in_ranges_from_the_fermi_level": {"−1.5 to 0 eV": 0.18, "−0.3 to 0 eV": 0.26, "0 to 0.3 eV": 0.31, "0 to 1.5 eV": 0.23}, "shares_at_the_fermi_level_percent": {"W 5d": 59, "B 2p": 24, "Al 3p": 3, "the rest": 14}, "states_at_the_fermi_level_per_eV_per_atom_of_its_element": {"W 5d": 1.09, "Al 3p": 0.056, "B 2p": 0.11}}, "ground_state": {"method": "r²SCAN", "program": "our DFT code", "energy_above_hull_meV_per_atom": 113, "magnetic_order": "none"}, "notes_on_the_results": {"notes": ["Within 1.5 eV of the Fermi level the density of states, per eV and atom and averaged over about 0.1 eV, is highest (0.32) at +0.05 eV. It stays above half of that from −0.88 to +0.58 eV. Within 1.5 eV of the Fermi level it is lowest (0.12) at −1.15 eV."]}, "run_times": {"this_property": ["Our DFT code, r²SCAN single point with density of states (6 atoms, 14×14×14 k-mesh, 25×25×25 k-mesh for the density of states): 24 s on 16 vCPUs (Intel Xeon)."]}}